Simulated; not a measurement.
{"formula": "Cu2HgSnS4", "space_group": "I-42m", "property": "point defect", "of": {"defect": "Hg on Cu's site"}, "method": {"name": "HSE06 supercell at one k-point, with the atoms held where r²SCAN left them after a search in PBEsol, and corrected for its size", "program": "VASP 6.6.1, with our DFT code for the band gap and the permittivities, and pydefect 0.10.1 for the correction", "known_error": "This sort of defect wasn't checked systematically, but donors' levels deeper than 0.1 eV were 0.3 eV from measured ones on average, and anion vacancies' 0.5 eV; those tests had no host whose gap r²SCAN closes."}, "notes": ["Charges from +1 to −1 were calculated, in a supercell of 48 atoms whose images lie 10.4 Å apart. There, at one mean-value k-point, away from Γ, VASP relaxed eight defect structures with PBEsol, and then, with r²SCAN, the best at each charge that the defect held. A relaxation stops, often at its first step in the second functional, once it is predicted to gain under 4 meV more in the first or 8 meV in the second, and that gain is counted. One that runs out of steps may have up to 50 meV left. The size correction (after Kumagai and Oba) uses a static permittivity of 18.3 to 18.4 by axis, from our DFT code's perturbation theory with r²SCAN. That functional gives this crystal next to no gap, so the permittivity is a rough one, from a coarse k-mesh that avoids the points of high symmetry.", "A shallow level's depth isn't the hybrid's own, since the model takes its mass and permittivity from the study in r²SCAN.", "The remaining notes are on the crystal's structure and ground state.", "r²SCAN puts Cu's and Ag's filled d levels too high, so such a compound's gap is typically 0.6 to 1.1 eV too narrow, and can close."], "caution": "Some of these results are doubtful; see the notes after them.", "structure": {"cell": {"a": 5.587, "c": 10.934}, "sites": [["Cu", "4d", 0, 0.5, 0.25], ["Hg", "2a", 0, 0, 0], ["Sn", "2b", 0, 0, 0.5], ["S", "8i", 0.2399, 0.2399, 0.3588]], "relaxed_in": "r²SCAN", "starting_structure": "a calculated one from the Materials Project"}, "values": {"host_band_gap_eV": 0.69, "stable_charges": [1, 0], "transition_levels": [{"charges": "+1/0", "above_valence_band_eV": 0.69, "below_conduction_band_eV": 0.0, "kind": "shallow donor"}]}, "ground_state": {"method": "r²SCAN", "program": "our DFT code", "energy_above_hull_meV_per_atom": 6, "magnetic_order": "none"}, "notes_on_the_results": {"notes": ["VASP then ran HSE06 on two of the defect's structures and on the perfect cell, with the atoms held. Those are the states that were stable in r²SCAN or might become so, and the hybrid hasn't tested any other charge. The valence-band top is the perfect cell's highest level, moved by r²SCAN's step from its k-point to the true top, and the gap of 0.7 eV is HSE06's by our DFT code. Spin–orbit coupling is left out, and may narrow that gap by up to a few tenths of an eV.", "As the Fermi level rises through the gap, the defect's charge goes from +1 to 0. (+1/0) is shallow: no deeper state of its electron was found, and a hydrogen-like model with a calculated band mass of 0.088 free-electron masses binds it by under 0.01 eV. No negative state was found to be stable in the gap.", "Counting from the valence-band top, the study from r²SCAN's energies, in the same gap, has (+1/0) shallow, under 0.01 eV from the conduction-band bottom by a hydrogen-like model.", "At a charge of +1, it has 4 S at 2.55 Å, where Cu had 4 S at 2.31 Å.", "In HSE06 some of the charge is in a band at a charge of 0, so that state is left out.", "These further numbers aren't settled. A state at a charge of 0 isn't counted, since some of the charge is in a band. If it is counted, then by HSE06's own states, at +1 and 0, (+1/0) lies 0.85 eV inside the conduction band. The energy of so spread an electron depends on the cell. At its one k-point, the perfect crystal's lowest empty level lies 1.09 eV above the conduction-band bottom, and the electron gains up to 0.13 eV by exchange with itself.", "A DX centre isn't ruled out, since the search has missed that deep state of charge −1 in other such donors. With so narrow a gap in r²SCAN the bands are far from parabolic, so the band mass is rough, and so is a shallow level's depth. Only the nearest neighbours are listed, so longer bonds may be left out.", "In r²SCAN the crystal's bands meet or nearly do, so its step to the valence-band top is rough."]}, "run_times": {"this_property": ["Our DFT code, r²SCAN single point (8 atoms, 75 k-points): 6 s on 4 vCPUs (AMD EPYC).", "Our DFT code, HSE06 single point with band energies, 2 runs (8 atoms, 5×5×5 k-mesh): 45 s (bands at 1 k-point) and 64 s (bands at 3 k-points) on 16 vCPUs (AMD EPYC).", "Our DFT code, HSE06 single point (8 atoms, 5×5×5 k-mesh): 38 s on 16 vCPUs (AMD EPYC).", "Our DFT code, r²SCAN single point with band energies (8 atoms, 147 k-points, bands at 4 k-points): 13 s on 4 vCPUs (Intel Xeon).", "Our DFT code, r²SCAN DFPT permittivity and Born charges with their ground state (8 atoms, 75 k-points): 9.5 min on 4 vCPUs (AMD EPYC).", "Our DFT code, r²SCAN DFPT Γ-point phonons with their ground state (8 atoms, 75 k-points): 7.8 min on 16 vCPUs (AMD EPYC).", "pydefect, finite-size charge corrections, 8 runs: 2 to 3 s each on 4 vCPUs (AMD EPYC), summing to 17 s.", "Its runs, timed or not, include those on the perfect crystal, and the semilocal search for the defect's structures."]}}